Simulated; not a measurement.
{"formula": "Na3MnF6", "space_group": "P2_1/c", "property": "effective masses", "method": {"name": "r²SCAN+U without spin–orbit coupling or phonons, as the bare bands' conductivity masses, averaged over each edge's carriers at 300 K", "program": "The DFT code and BoltzTraP2 26.3.1"}, "notes": ["A carrier's mass is the harmonic mean over directions.", "The distance to the next band is the least at one k-point, among the states within 0.1 eV of the edge.", "A density-of-states mass is that of one band with both spins which would hold as many carriers.", "The moments are held in their order, which a real crystal may have lost at 300 K. Another order, even of nearly the same energy, can halve or double a heavy mass.", "Values are capped at 50 mₑ. A heavier mass is only rough, and the interpolation's noise can make it far too light.", "These masses can depend strongly on the U, and with the same U two codes differed by a quarter in one of our tests. Real carriers in such a crystal may hop as small polarons, which are left out.", "Coordinates of k are in the reciprocal axes of the conventional cell.", "The remaining notes are on the crystal's structure and ground state.", "In our tests on five chlorides and bromides, the gap in r²SCAN with a U was up to 1.5 eV too narrow. We have tested no fluoride, whose gap may be several eV too narrow.", "r²SCAN+U can choose the wrong magnetic order, or give one to a crystal that really has none."], "caution": "Some of these results are doubtful; see the notes after them.", "values": {"electron_mass_mₑ": 17, "electron_masses_by_direction_mₑ": {"along b": 7.3, "along a": 23, "normal to the ab plane": "over 50"}, "electron_density_of_states_mass_mₑ": 13, "effective_density_of_conduction_states_at_300_K_per_cm3": 1.1e+21, "conduction_bottom_at": "zone-boundary point k = (0.5, 0.5, −0.5)", "distance_to_the_next_conduction_band_of_its_spin_eV": 0.0, "distance_to_the_conduction_bottom_of_the_other_spin_eV": 2.09, "hole_mass_mₑ": 47, "hole_masses_by_direction_mₑ": {"at 8° from the normal to the ab plane": 36, "along b": 47, "at 8° from a": "over 50"}, "hole_density_of_states_mass_mₑ": 19, "effective_density_of_valence_states_at_300_K_per_cm3": 2e+21, "valence_top_at": "Γ", "distance_to_the_next_valence_band_of_its_spin_eV": 0.0, "distance_to_the_valence_top_of_the_other_spin_eV": 2.19}, "structure": {"cell": {"a": 5.409, "b": 5.65, "c": 9.596, "beta": 122.46}, "sites": [["Na", "2a", 0, 0, 0], ["Na", "4e", 0.2669, 0.0608, 0.7528], ["Mn", "2d", 0.5, 0, 0.5], ["F", "4e", 0.1391, 0.0599, 0.2628], ["F", "4e", 0.2816, 0.6754, 0.0609], ["F", "4e", 0.4034, 0.2217, 0.0694]], "relaxed_in": "r²SCAN+U (U = 1.7 eV on Mn)", "starting_structure": "a measured one from the Crystallography Open Database"}, "ground_state": {"method": "r²SCAN+U", "program": "dft", "energy_above_hull_meV_per_atom": 0, "magnetic_order": "ferromagnetic", "kind_of_order_is_decided_in_this_method": false}, "notes_on_the_results": {"notes": ["Electrons, whose edge lies at the zone-boundary point k = (0.5, 0.5, −0.5): 7.31 mₑ along b, 22.8 along a and 1700 normal to the ab plane, with a harmonic mean of 16.6. Their density-of-states mass, that of one band with both spins which would hold as many carriers as all their valleys do, is 12.6 mₑ. Two bands of one spin meet at the edge. The other spin's edge lies about 2.09 eV higher.", "Holes, whose edge lies at Γ: 35.5 mₑ at 8° from the normal to the ab plane, 46.6 along b and 71 at 8° from a, with a harmonic mean of 47.1. Their density-of-states mass, that of one band with both spins which would hold as many carriers as all their valleys do, is 18.6 mₑ. At the edge's own wavevector, the next band of its spin lies 0.13 eV lower. Among the states within 0.1 eV of the edge, that vertical distance falls to zero. The other spin's edge lies about 2.19 eV lower.", "The gap of these bands, 1.75 eV, is well under HSE06's, 3.60, but HSE06 can overstate the gaps of such compounds, so either may be the nearer.", "The remaining notes are on the crystal's structure and ground state.", "The magnetic order is undecided, since the lowest states are too close to rank with confidence."], "on_the_method": {"known_error": "We have no test on magnets or on bands as narrow as its electrons' and holes', whose masses depend strongly on the functional and the U, and whose real carriers often hop as small polarons."}}, "run_times": {"this_property": ["r²SCAN+U single point with band energies, 4 runs (20 atoms, 168 k-points, spin-polarised): from 28 s (bands at 102 k-points) to 57 s (bands at 320 k-points) on 16 vCPUs (AMD EPYC), summing to 2.8 min.", "BoltzTraP2, band interpolation and Boltzmann transport (20 atoms, 4 bands, 135 irreducible k-points): 4 s on 4 vCPUs (AMD EPYC).", "Together these used 45 vCPU-minutes."]}}